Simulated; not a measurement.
{"formula": "Cs2MnSn3O8", "space_group": "R3m", "property": "Mössbauer parameters", "of": {"nucleus": "119Sn"}, "method": {"name": "r²SCAN", "program": "dft", "known_error": "In our tests its isomer shifts missed 27 measured ones by 0.12 mm/s on average, and its splittings were typically a quarter off, and too large for tin(II)."}, "notes": ["The parameters are for atoms at rest. Velocities are for the γ ray of 23.87 keV. They are calculated without the U, on the structure and in the magnetic order that r²SCAN+U gave. The splitting has the sign of eQVzz, for the excited level's tabulated quadrupole moment Q of −132 mb (Stone, IAEA, INDC(NDS)-0833, 2021).", "The hyperfine field rests on the calculated magnetic order, leaves out its orbital and dipolar parts, and isn't given as a value. At Sb in Pd₂MnSb it was 15% too large (Phys. Rev. C 13, OSTI 7362589).", "The isomer shift is against CaSnO₃ or SnO₂, from the density at the nucleus by a straight line that is fitted to the measured shifts of 27 sites. How well it ranks similar crystals hasn't been tested.", "Spin–orbit coupling is left out, which can move the gradients at and beside Sn. In our tests it moved some heavy elements' by next to nothing, and Bi's in Bi₂Se₃ by over half.", "The gradients are those of the magnetic state, whose order, uneven filling of the orbitals or slight distortion can give a site a gradient or an asymmetry that the structure's symmetry forbids.", "The remaining notes are on the crystal's structure and ground state.", "In our tests on oxides of divalent Mn or Ni, the gap in r²SCAN with a U was mostly too narrow, by up to 1.8 eV.", "r²SCAN+U can choose the wrong magnetic order, or give one to a crystal that really has none."], "values": {"sites": {"Sn": {"isomer_shift_mm_per_s": 0.3, "quadrupole_splitting_mm_per_s": -1.02, "Vzz_1e21_V_per_m2": 12.3, "asymmetry": 0.02, "Vzz_axis": "at 76° to its shortest bond (to O)", "contact_hyperfine_field_T": null}}}, "structure": {"cell": {"a": 6.395, "c": 21.647}, "sites": [["Cs", "3a", 0, 0, 0], ["Cs", "3a", 0, 0, 0.353], ["Mn", "3a", 0, 0, 0.5148], ["Sn", "9b", 0.1662, 0.8338, 0.8348], ["O", "3a", 0, 0, 0.2184], ["O", "3a", 0, 0, 0.7841], ["O", "9b", 0.1597, 0.8403, 0.1217], ["O", "9b", 0.1783, 0.8217, 0.5512]], "relaxed_in": "r²SCAN+U (U = 1.7 eV on Mn)", "starting_structure": "a guess, made by putting other elements into another crystal's structure, and relaxing or resizing it with learned potentials"}, "ground_state": {"method": "r²SCAN+U", "program": "dft", "energy_above_hull_meV_per_atom": 0, "magnetic_order": "antiferromagnetic"}, "notes_on_the_results": {"notes": ["At Sn the calculation gives a contact hyperfine field of size 0.0 to 11.2 T.", "By Löwdin's projections, Sn's valence shell holds 0.86 s and 1.49 p electrons, of which the p orbital along the axis of Vzz holds 0.47 electrons, and the two across it 0.51 each on average. These counts move charge from anions to cations, so they compare only between sites with like neighbours, and to about 0.03 electron. In our tests an imbalance of under 0.2 electron followed the gradient poorly. In a few test crystals an s electron was worth about +3.6 mm/s of shift, and a p electron −0.4."]}, "run_times": {"this_property": ["r²SCAN single point, 2 runs (28 atoms, spin-polarised): 16 s (24 k-points) and 43 s (100 k-points) on 16 vCPUs (Intel Xeon).", "r²SCAN single point with electric field gradients (28 atoms, 100 k-points, spin-polarised): 99 s on 16 vCPUs (Intel Xeon).", "r²SCAN single point (28 atoms, 100 k-points, spin-polarised): 3.2 min on 16 vCPUs (Intel Xeon).", "Together these used 93 vCPU-minutes."]}}